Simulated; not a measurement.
{"formula": "C7H9NO2", "space_group": "P-1", "property": "effective masses", "method": {"name": "r²SCAN+rVV10 without spin–orbit coupling or phonons, as the bare bands' conductivity masses, averaged over each edge's carriers at 300 K", "program": "The DFT code and BoltzTraP2 26.3.1"}, "notes": ["A carrier's mass is the harmonic mean over directions.", "The distance to the next band is the least at one k-point, among the states within 0.1 eV of the edge.", "Values are capped at 50 mₑ. A heavier mass is only rough, and the interpolation's noise can make it far too light.", "Coordinates of k are in the reciprocal axes of the conventional cell.", "The remaining notes are on the crystal's structure and ground state.", "In a crystal of molecules, the gap in r²SCAN+rVV10 was typically 35 to 45% narrower than by G₀W₀ in our tests."], "caution": "Some of these results are doubtful; see the notes after them.", "values": {"electron_mass_mₑ": 5.5, "electron_masses_by_direction_mₑ": {"at 3° from c": 2.1, "at 6° from [1−10]": 16, "at 13° from [110]": "over 50"}, "electron_density_of_states_mass_mₑ": 9.1, "effective_density_of_conduction_states_at_300_K_per_cm3": 6.9e+20, "conduction_bottom_at": "zone-boundary point k = (0.5, 0, 0)", "distance_to_the_next_conduction_band_eV": 0.22, "hole_mass_mₑ": 5.5, "hole_masses_by_direction_mₑ": {"at 20° from b": 3.2, "at 22° from [10−1]": 8.3, "at 5° from [101]": 9.4}, "hole_density_of_states_mass_mₑ": 7.5, "effective_density_of_valence_states_at_300_K_per_cm3": 5.1e+20, "valence_top_at": "near k = (−0.17, 0.09, 0.16)", "distance_to_the_next_valence_band_eV": 0.06}, "structure": {"cell": {"a": 6.735, "b": 6.958, "c": 7.304, "alpha": 79.25, "beta": 79.58, "gamma": 67.28}, "sites": [["C", "2i", 0.0086, 0.4115, 0.2722], ["C", "2i", 0.2505, 0.3175, 0.2279], ["C", "2i", 0.3114, 0.8389, 0.8711], ["C", "2i", 0.3854, 0.7856, 0.2094], ["C", "2i", 0.3864, 0.2564, 0.3676], ["C", "2i", 0.3905, 0.8238, 0.6831], ["C", "2i", 0.4574, 0.7741, 1.0026], ["H", "2i", 0.0378, 0.6238, 0.5774], ["H", "2i", 0.0665, 0.6574, 0.8048], ["H", "2i", 0.0909, 0.7807, 0.24], ["H", "2i", 0.1601, 0.3342, 0.8839], ["H", "2i", 0.1389, 0.9011, 0.9152], ["H", "2i", 0.2784, 0.8744, 0.5785], ["H", "2i", 0.3155, 0.2709, 0.5125], ["H", "2i", 0.4547, 0.6266, 0.2846], ["H", "2i", 0.4583, 0.8819, 0.2549], ["O", "2i", 0.0672, 0.3662, 0.7808], ["O", "2i", 0.16, 0.876, 0.2574], ["N", "2i", 0.3278, 0.3014, 0.0467]], "relaxed_in": "r²SCAN+rVV10", "starting_structure": "a measured one from the Crystallography Open Database"}, "ground_state": {"method": "r²SCAN+rVV10", "program": "dft", "energy_above_hull_meV_per_atom": 190, "magnetic_order": "none"}, "notes_on_the_results": {"notes": ["Electrons, whose edge lies at the zone-boundary point k = (0.5, 0, 0): 2.10 mₑ at 3° from c, 15.5 at 6° from [1−10] and 95 at 13° from [110], with a harmonic mean of 5.45. Their density-of-states mass, with all bands and valleys, is 9.12 mₑ. At the edge's own wavevector, the next band lies 0.47 eV higher. Among the states within 0.1 eV of the edge, that vertical distance falls to about 0.22 eV.", "HSE06 puts the valence top at zone-boundary point k = (0.5, 0, 0), so the holes' masses may differ from these.", "The remaining notes are on the crystal's structure and ground state.", "Its volume ends 8% smaller than in the measured structure from which it began. The calculation leaves out thermal and zero-point expansion."], "on_the_method": {"known_error": "We have no test on crystals of molecules or on bands as narrow as its electrons' and holes', whose masses depend strongly on the functional, and whose real carriers often hop as small polarons."}}, "run_times": {"this_property": ["r²SCAN+rVV10 single point with band energies, 6 runs (38 atoms, 36 k-points): from 4 s (bands at 2 k-points) to 18 s (bands at 320 k-points) on 16 vCPUs, summing to 73 s.", "BoltzTraP2, band interpolation and Boltzmann transport (38 atoms, 6 bands, 516 irreducible k-points): 7 s on 4 vCPUs (AMD EPYC).", "Together these used 20 vCPU-minutes."]}}